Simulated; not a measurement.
{"formula": "NbMoIr2", "space_group": "P4/mmm", "property": "Bader charges", "method": {"name": "r²SCAN, with Bader's analysis of the density", "program": "our DFT code", "known_error": "In our tests on over 100 crystals, our DFT code's and VASP's mean charges of an element differed by 0.01 e in the median, and by about 0.3 e at most, in perchlorates, where our DFT code's match a calculation with all the electrons."}, "notes": ["A Bader charge is not an oxidation state: in a salt it's usually smaller, and in an alloy it also counts how the atoms share the space.", "Our own script averages the atoms' charges, and gives any maximum of the density on a bond between two like atoms of a non-metal or metalloid to those atoms.", "Electrons between the atoms, as in an electride, count as an atom's unless the density has a maximum there.", "The values leave out spin–orbit coupling."], "structure": {"cell": {"a": 3.956, "c": 3.902}, "sites": [["Nb", "1a", 0, 0, 0], ["Mo", "1c", 0.5, 0.5, 0], ["Ir", "2e", 0, 0.5, 0.5]], "relaxed_in": "r²SCAN", "starting_structure": "a calculated one from the Alexandria database"}, "values": {"mean_charges_e": {"Nb": 1.35, "Mo": 0.7, "Ir": -1.03}, "mean_basin_volumes_Å3": {"Nb": 12.0, "Mo": 13.4, "Ir": 17.9}}, "ground_state": {"method": "r²SCAN", "program": "our DFT code", "energy_above_hull_meV_per_atom": 28, "magnetic_order": "none"}, "run_times": {"this_property": ["Our DFT code, r²SCAN single point with Bader charges (4 atoms, 3,528 k-points): 15 s on 4 vCPUs (AMD EPYC)."]}}